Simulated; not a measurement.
{"formula": "Sc3PSe2", "space_group": "Immm", "property": "band gap", "method": {"name": "HSE06, without phonons or spin–orbit coupling", "program": "dft", "known_error": "In our tests HSE06 closed several narrow gaps, of up to 0.3 eV, and an optical one of 0.75 eV. A zero can also be false where the real crystal has a lower symmetry."}, "notes": ["The calculation keeps the crystal's symmetry, so it could miss a gap that needs orbitals or charges to order, or atoms to pair."], "structure": {"cell": {"a": 3.813, "b": 5.375, "c": 11.638}, "sites": [["Sc", "2a", 0, 0, 0], ["Sc", "4i", 0, 0, 0.3512], ["P", "2d", 0.5, 0, 0.5], ["Se", "4j", 0.5, 0, 0.1708]], "relaxed_in": "r²SCAN", "starting_structure": "a calculated one from the Alexandria database"}, "values": {"band_gap_eV": 0.0}, "ground_state": {"method": "r²SCAN", "program": "dft", "energy_above_hull_meV_per_atom": 10, "band_gap_eV": 0.0, "magnetic_order": "none"}, "notes_on_the_results": {"notes": ["The remaining notes are on the crystal's structure and ground state.", "Another structure of this formula, one from Alexandria in space group C2/m, lies 9 meV per atom below the crystal."]}, "run_times": {"this_property": ["HSE06 single point with band energies (6 atoms, 135 k-points, bands at 8 k-points): 17 s on 16 vCPUs (AMD EPYC)."]}}